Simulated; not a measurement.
{"material": "amorphous Al₅₆Hf₄₄ oxynitride with 30% N", "family": "amorphous high-κ oxides", "design": {"base": "Al", "second": "Hf", "second_percent": 44, "third": null, "third_percent": 0, "fourth": null, "fourth_percent": 0, "nitrogen": 30}, "nominal_atomic_percent": {"Al": 22.44, "Hf": 17.63, "N": 17.98, "O": 41.95}, "method": "One cell of this glass, which learned potentials quenched from the melt and DFT then relaxed. One cell's values scatter about the glass's. Springs kept the hot anions from pairing. So fast a quench leaves more disorder than a real glass has, and the composition may really crystallise or unmix. VASP then calculated the cells in r²SCAN+rVV10 at one k-point, without spin. A cell counts as relaxed if no force is over 0.15 eV/Å. A learned potential proposes how the ions follow a strain or a field, and directions in which it slides are pinned. That can leave one cell's modulus a fifth too high. The moduli are Voigt's averages, an upper bound. Neighbours are counted within 1.32 times the cation's usual distance to its three nearest anions, and their means are over the cations. The mean bond length averages each kind of bond's median. The formation energy is from the elements' crystals and molecules, whose runs had their own cutoff and k-meshes, with no correction. The electrons' responses are plain r²SCAN's. The spectrum is of independent electrons on a finer mesh, with the empty bands raised by HSE06's shift. Tauc's line is fitted where α is 30,000 to 200,000 per cm, and no gap is given where it ends well below the cells' lowest transitions. The index is at 633 nm, from ε∞ in a finite field, with that spectrum's dispersion.", "check_against_measurements": {"summary": "Against measurements on dense films and bulk glasses of oxides and oxynitrides, this method's mean error, and its root-mean-square error in a change, were: density 1% low and 5% (45 cases); Young's modulus 18% low and 21% (29 cases); index 1% high and 3% (34 cases); dielectric constant κ 3% low and 37% (76 cases); Tauc gap 13% low and 23% (31 cases, and 1 with no value). Over amorphous materials of all sorts, they were 1% high and 2% for 50 bond lengths, and 1% high and 13% for 53 coordination numbers. No formation energy or thermal conductivity was compared.", "properties": {"density": {"bar": "met", "least_change_taken_as_resolved": "12%"}, "Young's modulus": {"bar": "missed, with an error in a change of 21% (23% among films), against a bar of 11% and 64% for predicting no change", "least_change_taken_as_resolved": "26%"}, "refractive index": {"bar": "missed, with an error in a change of 4.1% among films, against a bar of 3.5% and 19% for predicting no change", "least_change_taken_as_resolved": "7%"}, "dielectric constant κ": {"bar": "missed, with an error in a change of 37% (45% among films), against a bar of 15% and 90% for predicting no change", "least_change_taken_as_resolved": "57%"}, "Tauc gap": {"bar": "missed, with an error in a change of 23%, against a bar of 9% and 39% for predicting no change", "least_change_taken_as_resolved": "26%"}, "mean bond length": {"bar": "missed, with an error in a change of 2.7% among films, against a bar of 2% and 22% for predicting no change", "least_change_taken_as_resolved": "4%"}, "mean coordination number": {"bar": "missed, with an error in a change of 13% (15% among films), against a bar of 10% and 69% for predicting no change", "least_change_taken_as_resolved": "17%"}}}, "atoms_in_the_cell": {"Al": 22, "Hf": 18, "N": 18, "O": 42}, "density_g_per_cm3": 6.756, "youngs_modulus_gpa": 134.073, "mean_coordination": 5.15, "mean_bond_length_angstrom": 1.996, "formation_energy_ev_per_atom": -2.817, "static_dielectric_constant": 18.617, "refractive_index": 2.098, "tauc_gap_ev": 4.106, "bulk_modulus_gpa": 134.928, "shear_modulus_gpa": 50.238, "electronic_dielectric_constant": 4.237, "hse06_gap_between_levels_at_gamma_ev": 3.978, "failures": [], "structure_from_the_learned_potential": {"cubic_cell_side_angstrom": 10.535, "positions_angstrom": {"Al": [[6.635, 6.638, 4.071], [1.33, 7.946, 5.491], [6.654, 9.102, 6.075], [5.821, 6.169, 8.825], [2.88, 1.698, 3.47], [4.416, 2.019, 9.126], [6.565, 3.654, 3.401], [10.313, 8.61, 0.285], [2.483, 4.577, 1.069], [4.902, 2.652, 1.364], [6.883, 0.81, 7.872], [10.115, 2.812, 7.215], [0.626, 0.431, 1.264], [0.852, 5.38, 6.295], [8.946, 4.55, 4.962], [7.974, 8.67, 9.334], [9.855, 1.953, 9.542], [4.11, 7.179, 1.689], [8.234, 2.857, 1.703], [8.08, 6.538, 6.852], [4.128, 8.337, 4.346], [3.04, 4.928, 8.527]], "Hf": [[9.664, 9.769, 7.213], [1.797, 0.211, 9.104], [7.486, 0.209, 0.91], [3.619, 4.995, 4.2], [2.344, 7.516, 9.163], [0.072, 5.192, 9.971], [2.831, 2.671, 6.23], [7.366, 6.448, 1.059], [3.531, 10.095, 1.236], [7.486, 3.837, 9.469], [0.502, 3.18, 2.924], [8.498, 1.14, 4.68], [5.093, 9.326, 9.395], [9.192, 8.895, 3.201], [5.727, 0.621, 3.688], [0.809, 6.341, 3.035], [3.866, 10.141, 6.58], [6.404, 3.691, 6.276]], "N": [[9.785, 3.692, 8.805], [7.159, 4.901, 4.691], [1.535, 9.593, 0.402], [6.964, 5.273, 7.68], [9.221, 2.404, 3.141], [6.525, 2.199, 4.722], [1.939, 6.177, 4.989], [7.772, 10.527, 6.49], [8.386, 2.056, 0.096], [6.999, 10.296, 9.4], [3.017, 9.149, 8.28], [2.291, 3.338, 4.093], [5.281, 9.592, 4.932], [7.587, 10.352, 3.2], [3.66, 0.585, 9.973], [0.663, 4.553, 1.404], [4.161, 1.129, 2.373], [10.324, 1.105, 7.904]], "O": [[5.088, 1.086, 7.675], [8.407, 8.007, 7.755], [7.994, 7.214, 3.004], [6.393, 7.66, 9.592], [0.423, 7.207, 9.815], [5.575, 9.785, 0.986], [10.277, 4.867, 3.895], [1.591, 5.768, 7.862], [8.358, 8.231, 0.506], [4.403, 4.029, 5.866], [7.275, 7.52, 5.537], [2.451, 1.013, 7.271], [8.988, 2.994, 5.85], [6.159, 5.232, 10.295], [4.898, 3.931, 2.878], [1.03, 3.589, 6.494], [5.473, 8.982, 7.413], [3.36, 3.192, 0.776], [0.606, 8.452, 6.968], [9.614, 10.152, 1.499], [2.77, 8.899, 5.318], [6.58, 2.036, 1.998], [3.805, 7.931, 0.108], [8.699, 5.453, 10.401], [10.514, 7.7, 1.859], [9.701, 9.504, 9.314], [4.819, 6.706, 4.514], [2.377, 5.408, 10.088], [0.056, 7.784, 4.284], [0.745, 1.581, 10.485], [7.54, 4.444, 2.013], [5.697, 6.712, 2.162], [2.91, 5.909, 2.25], [7.172, 2.577, 7.858], [9.579, 5.677, 6.264], [4.124, 6.277, 8.39], [3.535, 8.509, 2.697], [1.358, 1.205, 2.662], [5.668, 2.678, 10.16], [3.473, 3.286, 8.224], [3.553, 1.166, 5.033], [9.808, 10.13, 4.829]]}}, "structure_relaxed_by_dft": {"cubic_cell_side_angstrom": 10.515, "positions_angstrom": {"Al": [[6.63, 6.625, 4.044], [1.33, 7.928, 5.496], [6.65, 9.073, 6.068], [5.803, 6.18, 8.801], [2.872, 1.684, 3.469], [4.395, 2.016, 9.121], [6.559, 3.638, 3.391], [10.293, 8.589, 0.286], [2.47, 4.584, 1.066], [4.889, 2.657, 1.367], [6.867, 0.814, 7.866], [10.091, 2.805, 7.187], [0.613, 0.414, 1.259], [0.844, 5.362, 6.276], [8.926, 4.546, 4.943], [7.975, 8.676, 9.317], [9.829, 1.948, 9.512], [4.092, 7.172, 1.677], [8.235, 2.853, 1.694], [8.072, 6.534, 6.83], [4.114, 8.317, 4.34], [3.035, 4.924, 8.522]], "Hf": [[9.65, 9.754, 7.162], [1.756, 0.209, 9.065], [7.454, 0.232, 0.916], [3.638, 4.989, 4.194], [2.315, 7.509, 9.124], [0.07, 5.181, 9.931], [2.837, 2.661, 6.219], [7.338, 6.453, 1.023], [3.502, 10.094, 1.237], [7.463, 3.826, 9.466], [0.51, 3.163, 2.902], [8.48, 1.123, 4.677], [5.068, 9.317, 9.392], [9.179, 8.856, 3.203], [5.701, 0.62, 3.694], [0.816, 6.322, 3.043], [3.866, 10.115, 6.575], [6.408, 3.685, 6.273]], "N": [[9.764, 3.68, 8.777], [7.145, 4.895, 4.668], [1.528, 9.559, 0.397], [6.95, 5.279, 7.657], [9.215, 2.388, 3.132], [6.512, 2.198, 4.715], [1.948, 6.162, 4.983], [7.75, 10.512, 6.478], [8.365, 2.062, 0.085], [6.998, 10.291, 9.394], [3.043, 9.145, 8.274], [2.298, 3.33, 4.076], [5.28, 9.557, 4.93], [7.581, 10.313, 3.222], [3.631, 0.582, 9.954], [0.65, 4.561, 1.401], [4.16, 1.144, 2.366], [10.312, 1.101, 7.876]], "O": [[5.072, 1.085, 7.667], [8.394, 8.001, 7.739], [7.985, 7.186, 2.967], [6.4, 7.644, 9.613], [0.399, 7.191, 9.796], [5.556, 9.776, 0.989], [10.27, 4.839, 3.891], [1.566, 5.73, 7.858], [8.373, 8.208, 0.494], [4.407, 4.018, 5.859], [7.293, 7.511, 5.502], [2.446, 1.006, 7.258], [8.94, 2.996, 5.839], [6.121, 5.224, 10.26], [4.896, 3.924, 2.865], [1.024, 3.571, 6.457], [5.484, 8.962, 7.414], [3.346, 3.199, 0.767], [0.64, 8.418, 7.002], [9.58, 10.14, 1.507], [2.757, 8.89, 5.303], [6.577, 2.007, 1.995], [3.795, 7.922, 0.095], [8.682, 5.435, 10.381], [10.51, 7.703, 1.879], [9.704, 9.499, 9.291], [4.821, 6.695, 4.508], [2.372, 5.425, 10.077], [0.038, 7.747, 4.309], [0.731, 1.57, 10.464], [7.509, 4.423, 1.986], [5.678, 6.7, 2.15], [2.901, 5.9, 2.257], [7.158, 2.576, 7.852], [9.558, 5.664, 6.249], [4.101, 6.292, 8.363], [3.531, 8.501, 2.692], [1.369, 1.163, 2.656], [5.659, 2.672, 10.151], [3.458, 3.282, 8.214], [3.57, 1.163, 5.022], [9.811, 10.11, 4.865]]}}, "run_times": ["melt and quench on the learned potential PET-MAD-S 1.6 (with VASP's single points, to correct its pressure), 5 runs (97 to 102 atoms): 5,913 to 11,270 s each on 4 vCPUs (AMD EPYC, Intel Xeon).", "r²SCAN+rVV10 relaxation in VASP, 6 runs (97 to 102 atoms): 201 to 772 s each on 16 vCPUs (AMD EPYC, Intel Xeon).", "r²SCAN response to a field in VASP, 4 runs (100 to 102 atoms): 997 to 2,195 s each on 16 vCPUs (AMD EPYC).", "r²SCAN+rVV10 force constants in VASP, 4 runs (100 to 102 atoms): 431 to 805 s each on 16 vCPUs (AMD EPYC, Intel Xeon).", "r²SCAN+rVV10 elastic constants in VASP, 6 runs (97 to 102 atoms): 708 to 1,314 s each on 16 vCPUs (AMD EPYC, Intel Xeon).", "HSE06 levels in VASP, 4 runs (100 to 102 atoms): 158 to 225 s each on 16 vCPUs (AMD EPYC).", "r²SCAN optical spectrum in VASP, 4 runs (100 to 102 atoms): 356 to 676 s each on 16 vCPUs (AMD EPYC, Intel Xeon).", "melt and quench on the learned potential PET-MAD-S 1.6 (100 atoms): 3,540 s on 4 vCPUs (Intel Xeon)."]}